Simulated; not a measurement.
{"formula": "TlS2IO8", "space_group": "C2/m", "property": "spin–orbit splittings at the band edges", "method": {"name": "r²SCAN with spin–orbit coupling", "program": "dft", "known_error": "In our tests on 11 semiconductors with no atom heavier than tellurium, r²SCAN's split-off energies were typically 5% under the measured ones (in Carrier and Wei, arXiv:cond-mat/0403409), while its gaps are usually too narrow, and its spin splittings have had only one test against measurement (Sakano et al., arXiv:1205.3005)."}, "notes": ["The bands, and so the gap, were made self-consistent with spin–orbit coupling, with no atom moved.", "The crystal has an inversion, which with time reversal keeps every level twofold, so no band's spins are split.", "Coordinates of k are in the reciprocal axes of the conventional cell.", "The remaining notes are on the crystal's structure and ground state.", "The gap in r²SCAN is typically 20 to 30% too narrow, by our tests."], "values": {"r²SCAN_gap_without_the_coupling_eV": 3.07, "r²SCAN_gap_with_the_coupling_eV": 3.01, "valence_top_at": "near k = (0, 0.48, 0.5)", "conduction_bottom_at": "zone-boundary point k = (1, 0, 0)", "valence_spin_splitting_meV": 0, "valence_spin_splitting_coefficient_α_eV_Å": 0, "conduction_spin_splitting_meV": 0, "conduction_spin_splitting_coefficient_α_eV_Å": 0}, "structure": {"cell": {"a": 10.813, "b": 5.219, "c": 8.814, "beta": 121.21}, "sites": [["Tl", "2a", 0, 0, 0], ["S", "4i", 0.4065, 0, 0.234], ["I", "2c", 0, 0, 0.5], ["O", "4i", 0.2953, 0, 0.2776], ["O", "4i", 0.3635, 0, 0.0494], ["O", "8j", 0.009, 0.2696, 0.3222]], "relaxed_in": "r²SCAN", "starting_structure": "a calculated one from the Alexandria database"}, "ground_state": {"method": "r²SCAN", "program": "dft", "energy_above_hull_meV_per_atom": 15, "magnetic_order": "none"}, "notes_on_the_results": {"notes": ["Without the coupling, neither edge is a threefold level that lies clear of the other bands, so no split-off energy is given."]}, "run_times": {"this_property": ["r²SCAN+SOC single point with band energies (12 atoms, 60 k-points, with a search for the band edges over many further k-points): 12 s on 16 vCPUs (AMD EPYC)."]}}